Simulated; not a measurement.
{"series": "on AlN(10-10), with one NH₂ on each top Al and one H on each top N: MCl₄ binds at N–H and loses Cl as HCl", "what_changes": "the central atom M", "about": "These values are gathered from the members' own records, and the series may have further members that aren't given here. A pair of members is compared in the methods that have both. The methods disagree on it if two put it in opposite orders, each by more than any stated margin, and it's otherwise too close to tell if one is within that margin. Signs are counted likewise. A percentage is null where the mean size is within the margin. Agreement between methods doesn't show that they're right.", "quantities": [{"quantity": "the barrier from the lowest earlier minimum on the surface to the saddle, in eV", "methods_and_checks": ["Plane-wave PAW DFT on slabs in the DFT code, with no zero-point terms. A learned potential proposed the structures, r²SCAN+rVV10 converged them, and any other method is a single point on those. This sort of step missed our check against measurements. Against 4 measured apparent activation energies, of silanes with silica's OH and of water with Al–CH₃, with zero-point terms added, r²SCAN+rVV10 was off by 0.27 eV on average (31% of their mean size), and too low in 2. On the same structures the error was 0.26 eV (30%) in HSE06-D3(BJ), 0.28 eV (33%) in rev-vdW-DF2, 0.48 eV (56%) in RPBE. Of 5 differences over 0.3 eV between those cases, r²SCAN+rVV10 had the right sign in 3, and was off by 0.45 eV (55%) on average. One reference was measured in supercritical CO₂, and one is our slope through two measured rates. No barrier of a metal precursor, or on a nitride, was checked. As a rough test of energies, one molecule's ligand exchanges in r²SCAN+rVV10 released this share of a whole cycle's measured heat, which includes the film's condensation: 72% for Al₂O₃. RPBE has no dispersion term, so can put a state that dispersion binds, as it does a large adsorbed molecule, far too high. The methods' agreement is therefore also counted without it."], "members": [{"member": "Hf", "note": "Its own record lists a doubt.", "r²SCAN+rVV10": 0.85, "HSE06-D3(BJ)": 0.78, "rev-vdW-DF2": 0.75, "RPBE": 0.79, "ωB97M-V": 0.95}, {"member": "Si", "note": "Its own record lists a doubt. Its saddle is very loose, or another motion's.", "r²SCAN+rVV10": 0.55, "HSE06-D3(BJ)": 0.54, "rev-vdW-DF2": 0.49, "RPBE": 0.44, "ωB97M-V": 0.61}, {"member": "Ti", "note": "Its own record lists a doubt.", "r²SCAN+rVV10": 0.56, "HSE06-D3(BJ)": 0.56, "rev-vdW-DF2": 0.52, "RPBE": 0.54, "ωB97M-V": 0.71}], "agreement": {"margin": 0.03, "all methods but RPBE": {"on_each_member's_sign": {"agree": 3, "disagree": 0}, "on_each_pair's_order": {"agree": 2, "disagree": 0, "too_close_to_tell": 1}}, "all methods": {"on_each_member's_sign": {"agree": 3, "disagree": 0}, "on_each_pair's_order": {"agree": 2, "disagree": 0, "too_close_to_tell": 1}}, "HSE06-D3(BJ) against r²SCAN+rVV10": {"on_each_member's_sign": {"agree": 3, "disagree": 0}, "on_each_pair's_order": {"agree": 2, "disagree": 0, "too_close_to_tell": 1}, "mean_difference": -0.0267, "mean_absolute_difference_as_percent_of_the_mean_size": 4.1, "mean_absolute_difference_in_changes_between_members_as_percent_of_their_mean_size": 23.3}, "rev-vdW-DF2 against r²SCAN+rVV10": {"on_each_member's_sign": {"agree": 3, "disagree": 0}, "on_each_pair's_order": {"agree": 2, "disagree": 0, "too_close_to_tell": 1}, "mean_difference": -0.0667, "mean_absolute_difference_as_percent_of_the_mean_size": 10.2, "mean_absolute_difference_in_changes_between_members_as_percent_of_their_mean_size": 20.0}, "ωB97M-V against r²SCAN+rVV10": {"on_each_member's_sign": {"agree": 3, "disagree": 0}, "on_each_pair's_order": {"agree": 2, "disagree": 0, "too_close_to_tell": 1}, "mean_difference": 0.103, "mean_absolute_difference_as_percent_of_the_mean_size": 15.8, "mean_absolute_difference_in_changes_between_members_as_percent_of_their_mean_size": 30.0}, "RPBE against r²SCAN+rVV10": {"on_each_member's_sign": {"agree": 3, "disagree": 0}, "on_each_pair's_order": {"agree": 2, "disagree": 0, "too_close_to_tell": 1}, "mean_difference": -0.0633, "mean_absolute_difference_as_percent_of_the_mean_size": 9.7, "mean_absolute_difference_in_changes_between_members_as_percent_of_their_mean_size": 30.0}}}, {"quantity": "the largest rise on the whole way from the reactants to the products, any desorption included, in eV", "methods_and_checks": ["Plane-wave PAW DFT on slabs in the DFT code, with no zero-point terms. A learned potential proposed the structures, r²SCAN+rVV10 converged them, and any other method is a single point on those. This sort of step missed our check against measurements. Against 4 measured apparent activation energies, of silanes with silica's OH and of water with Al–CH₃, with zero-point terms added, r²SCAN+rVV10 was off by 0.27 eV on average (31% of their mean size), and too low in 2. On the same structures the error was 0.26 eV (30%) in HSE06-D3(BJ), 0.28 eV (33%) in rev-vdW-DF2, 0.48 eV (56%) in RPBE. Of 5 differences over 0.3 eV between those cases, r²SCAN+rVV10 had the right sign in 3, and was off by 0.45 eV (55%) on average. One reference was measured in supercritical CO₂, and one is our slope through two measured rates. No barrier of a metal precursor, or on a nitride, was checked. As a rough test of energies, one molecule's ligand exchanges in r²SCAN+rVV10 released this share of a whole cycle's measured heat, which includes the film's condensation: 72% for Al₂O₃. RPBE has no dispersion term, so can put a state that dispersion binds, as it does a large adsorbed molecule, far too high. The methods' agreement is therefore also counted without it."], "members": [{"member": "Hf", "note": "Its own record lists a doubt.", "r²SCAN+rVV10": 1.79, "HSE06-D3(BJ)": 1.74, "rev-vdW-DF2": 1.59, "RPBE": 1.0, "ωB97M-V": 1.79}, {"member": "Si", "note": "Its own record lists a doubt.", "r²SCAN+rVV10": 0.84, "HSE06-D3(BJ)": 0.84, "rev-vdW-DF2": 0.74, "RPBE": 1.03, "ωB97M-V": 0.82}, {"member": "Ti", "note": "Its own record lists a doubt.", "r²SCAN+rVV10": 1.65, "HSE06-D3(BJ)": 1.63, "rev-vdW-DF2": 1.49, "RPBE": 0.77, "ωB97M-V": 1.48}], "agreement": {"margin": 0.03, "all methods but RPBE": {"on_each_member's_sign": {"agree": 3, "disagree": 0}, "on_each_pair's_order": {"agree": 3, "disagree": 0}}, "all methods": {"on_each_member's_sign": {"agree": 3, "disagree": 0}, "on_each_pair's_order": {"agree": 1, "disagree": 1, "too_close_to_tell": 1}}, "HSE06-D3(BJ) against r²SCAN+rVV10": {"on_each_member's_sign": {"agree": 3, "disagree": 0}, "on_each_pair's_order": {"agree": 3, "disagree": 0}, "mean_difference": -0.0233, "mean_absolute_difference_as_percent_of_the_mean_size": 1.6, "mean_absolute_difference_in_changes_between_members_as_percent_of_their_mean_size": 5.3}, "rev-vdW-DF2 against r²SCAN+rVV10": {"on_each_member's_sign": {"agree": 3, "disagree": 0}, "on_each_pair's_order": {"agree": 3, "disagree": 0}, "mean_difference": -0.153, "mean_absolute_difference_as_percent_of_the_mean_size": 10.7, "mean_absolute_difference_in_changes_between_members_as_percent_of_their_mean_size": 10.5}, "ωB97M-V against r²SCAN+rVV10": {"on_each_member's_sign": {"agree": 3, "disagree": 0}, "on_each_pair's_order": {"agree": 3, "disagree": 0}, "mean_difference": -0.0633, "mean_absolute_difference_as_percent_of_the_mean_size": 4.4, "mean_absolute_difference_in_changes_between_members_as_percent_of_their_mean_size": 17.9}, "RPBE against r²SCAN+rVV10": {"on_each_member's_sign": {"agree": 3, "disagree": 0}, "on_each_pair's_order": {"agree": 1, "disagree": 1, "too_close_to_tell": 1}, "mean_difference": -0.493, "mean_absolute_difference_as_percent_of_the_mean_size": 43.5, "mean_absolute_difference_in_changes_between_members_as_percent_of_their_mean_size": 112.6}}}, {"quantity": "the saddle's energy from the gas, in eV", "methods_and_checks": ["Plane-wave PAW DFT on slabs in the DFT code, with no zero-point terms. A learned potential proposed the structures, r²SCAN+rVV10 converged them, and any other method is a single point on those. This sort of step missed our check against measurements. Against 4 measured apparent activation energies, of silanes with silica's OH and of water with Al–CH₃, with zero-point terms added, r²SCAN+rVV10 was off by 0.27 eV on average (31% of their mean size), and too low in 2. On the same structures the error was 0.26 eV (30%) in HSE06-D3(BJ), 0.28 eV (33%) in rev-vdW-DF2, 0.48 eV (56%) in RPBE. Of 5 differences over 0.3 eV between those cases, r²SCAN+rVV10 had the right sign in 3, and was off by 0.45 eV (55%) on average. One reference was measured in supercritical CO₂, and one is our slope through two measured rates. No barrier of a metal precursor, or on a nitride, was checked. As a rough test of energies, one molecule's ligand exchanges in r²SCAN+rVV10 released this share of a whole cycle's measured heat, which includes the film's condensation: 72% for Al₂O₃. RPBE has no dispersion term, so can put a state that dispersion binds, as it does a large adsorbed molecule, far too high. The methods' agreement is therefore also counted without it."], "members": [{"member": "Hf", "note": "Its own record lists a doubt.", "r²SCAN+rVV10": -1.39, "HSE06-D3(BJ)": -1.69, "rev-vdW-DF2": -1.12, "RPBE": 0.34, "ωB97M-V": -1.45}, {"member": "Si", "note": "Its own record lists a doubt. Its saddle is very loose, or another motion's.", "r²SCAN+rVV10": -0.47, "HSE06-D3(BJ)": -0.7, "rev-vdW-DF2": -0.36, "RPBE": 1.03, "ωB97M-V": -0.46}, {"member": "Ti", "note": "Its own record lists a doubt.", "r²SCAN+rVV10": -1.1, "HSE06-D3(BJ)": -1.34, "rev-vdW-DF2": -0.82, "RPBE": 0.57, "ωB97M-V": -1.04}], "agreement": {"margin": 0.03, "all methods but RPBE": {"on_each_member's_sign": {"agree": 3, "disagree": 0}, "on_each_pair's_order": {"agree": 3, "disagree": 0}}, "all methods": {"on_each_member's_sign": {"agree": 0, "disagree": 3}, "on_each_pair's_order": {"agree": 3, "disagree": 0}}, "HSE06-D3(BJ) against r²SCAN+rVV10": {"on_each_member's_sign": {"agree": 3, "disagree": 0}, "on_each_pair's_order": {"agree": 3, "disagree": 0}, "mean_difference": -0.257, "mean_absolute_difference_as_percent_of_the_mean_size": 26.0, "mean_absolute_difference_in_changes_between_members_as_percent_of_their_mean_size": 7.6}, "rev-vdW-DF2 against r²SCAN+rVV10": {"on_each_member's_sign": {"agree": 3, "disagree": 0}, "on_each_pair's_order": {"agree": 3, "disagree": 0}, "mean_difference": 0.22, "mean_absolute_difference_as_percent_of_the_mean_size": 22.3, "mean_absolute_difference_in_changes_between_members_as_percent_of_their_mean_size": 18.5}, "ωB97M-V against r²SCAN+rVV10": {"on_each_member's_sign": {"agree": 3, "disagree": 0}, "on_each_pair's_order": {"agree": 3, "disagree": 0}, "mean_difference": 0.00333, "mean_absolute_difference_as_percent_of_the_mean_size": 4.4, "mean_absolute_difference_in_changes_between_members_as_percent_of_their_mean_size": 13.0}, "RPBE against r²SCAN+rVV10": {"on_each_member's_sign": {"agree": 0, "disagree": 3}, "on_each_pair's_order": {"agree": 3, "disagree": 0}, "mean_difference": 1.63, "mean_absolute_difference_as_percent_of_the_mean_size": 165.5, "mean_absolute_difference_in_changes_between_members_as_percent_of_their_mean_size": 25.0}}}, {"quantity": "the adsorption energy, in eV", "methods_and_checks": ["Plane-wave PAW DFT on slabs in the DFT code, with no zero-point terms. A learned potential proposed the structures, r²SCAN+rVV10 converged them, and any other method is a single point on those. This sort of step missed our check against measurements. Against 4 measured apparent activation energies, of silanes with silica's OH and of water with Al–CH₃, with zero-point terms added, r²SCAN+rVV10 was off by 0.27 eV on average (31% of their mean size), and too low in 2. On the same structures the error was 0.26 eV (30%) in HSE06-D3(BJ), 0.28 eV (33%) in rev-vdW-DF2, 0.48 eV (56%) in RPBE. Of 5 differences over 0.3 eV between those cases, r²SCAN+rVV10 had the right sign in 3, and was off by 0.45 eV (55%) on average. One reference was measured in supercritical CO₂, and one is our slope through two measured rates. No barrier of a metal precursor, or on a nitride, was checked. As a rough test of energies, one molecule's ligand exchanges in r²SCAN+rVV10 released this share of a whole cycle's measured heat, which includes the film's condensation: 72% for Al₂O₃. RPBE has no dispersion term, so can put a state that dispersion binds, as it does a large adsorbed molecule, far too high. The methods' agreement is therefore also counted without it."], "members": [{"member": "Hf", "note": "Its own record lists a doubt.", "r²SCAN+rVV10": -2.24, "HSE06-D3(BJ)": -2.46, "rev-vdW-DF2": -1.87, "RPBE": -0.46, "ωB97M-V": -2.4}, {"member": "Si", "note": "Its own record lists a doubt.", "r²SCAN+rVV10": -1.01, "HSE06-D3(BJ)": -1.24, "rev-vdW-DF2": -0.85, "RPBE": 0.59, "ωB97M-V": -1.08}, {"member": "Ti", "note": "Its own record lists a doubt.", "r²SCAN+rVV10": -1.65, "HSE06-D3(BJ)": -1.9, "rev-vdW-DF2": -1.34, "RPBE": 0.03, "ωB97M-V": -1.75}], "agreement": {"margin": 0.03, "all methods but RPBE": {"on_each_member's_sign": {"agree": 3, "disagree": 0}, "on_each_pair's_order": {"agree": 3, "disagree": 0}}, "all methods": {"on_each_member's_sign": {"agree": 1, "disagree": 1, "too_close_to_tell": 1}, "on_each_pair's_order": {"agree": 3, "disagree": 0}}, "HSE06-D3(BJ) against r²SCAN+rVV10": {"on_each_member's_sign": {"agree": 3, "disagree": 0}, "on_each_pair's_order": {"agree": 3, "disagree": 0}, "mean_difference": -0.233, "mean_absolute_difference_as_percent_of_the_mean_size": 14.3, "mean_absolute_difference_in_changes_between_members_as_percent_of_their_mean_size": 2.4}, "rev-vdW-DF2 against r²SCAN+rVV10": {"on_each_member's_sign": {"agree": 3, "disagree": 0}, "on_each_pair's_order": {"agree": 3, "disagree": 0}, "mean_difference": 0.28, "mean_absolute_difference_as_percent_of_the_mean_size": 17.1, "mean_absolute_difference_in_changes_between_members_as_percent_of_their_mean_size": 17.1}, "ωB97M-V against r²SCAN+rVV10": {"on_each_member's_sign": {"agree": 3, "disagree": 0}, "on_each_pair's_order": {"agree": 3, "disagree": 0}, "mean_difference": -0.11, "mean_absolute_difference_as_percent_of_the_mean_size": 6.7, "mean_absolute_difference_in_changes_between_members_as_percent_of_their_mean_size": 7.3}, "RPBE against r²SCAN+rVV10": {"on_each_member's_sign": {"agree": 1, "disagree": 1, "too_close_to_tell": 1}, "on_each_pair's_order": {"agree": 3, "disagree": 0}, "mean_difference": 1.69, "mean_absolute_difference_as_percent_of_the_mean_size": 103.3, "mean_absolute_difference_in_changes_between_members_as_percent_of_their_mean_size": 14.6}}}, {"quantity": "the reaction energy, in eV", "methods_and_checks": ["Plane-wave PAW DFT on slabs in the DFT code, with no zero-point terms. A learned potential proposed the structures, r²SCAN+rVV10 converged them, and any other method is a single point on those. This sort of step missed our check against measurements. Against 4 measured apparent activation energies, of silanes with silica's OH and of water with Al–CH₃, with zero-point terms added, r²SCAN+rVV10 was off by 0.27 eV on average (31% of their mean size), and too low in 2. On the same structures the error was 0.26 eV (30%) in HSE06-D3(BJ), 0.28 eV (33%) in rev-vdW-DF2, 0.48 eV (56%) in RPBE. Of 5 differences over 0.3 eV between those cases, r²SCAN+rVV10 had the right sign in 3, and was off by 0.45 eV (55%) on average. One reference was measured in supercritical CO₂, and one is our slope through two measured rates. No barrier of a metal precursor, or on a nitride, was checked. As a rough test of energies, one molecule's ligand exchanges in r²SCAN+rVV10 released this share of a whole cycle's measured heat, which includes the film's condensation: 72% for Al₂O₃. RPBE has no dispersion term, so can put a state that dispersion binds, as it does a large adsorbed molecule, far too high. The methods' agreement is therefore also counted without it."], "members": [{"member": "Hf", "note": "Its own record lists a doubt.", "r²SCAN+rVV10": -0.55, "HSE06-D3(BJ)": -0.83, "rev-vdW-DF2": -0.39, "RPBE": 0.5, "ωB97M-V": -0.68}, {"member": "Si", "note": "Its own record lists a doubt.", "r²SCAN+rVV10": -0.17, "HSE06-D3(BJ)": -0.42, "rev-vdW-DF2": -0.15, "RPBE": 0.59, "ωB97M-V": -0.25}, {"member": "Ti", "note": "Its own record lists a doubt.", "r²SCAN+rVV10": -0.58, "HSE06-D3(BJ)": -0.99, "rev-vdW-DF2": -0.44, "RPBE": 0.47, "ωB97M-V": -0.83}], "agreement": {"margin": 0.03, "all methods but RPBE": {"on_each_member's_sign": {"agree": 3, "disagree": 0}, "on_each_pair's_order": {"agree": 2, "disagree": 0, "too_close_to_tell": 1}}, "all methods": {"on_each_member's_sign": {"agree": 0, "disagree": 3}, "on_each_pair's_order": {"agree": 2, "disagree": 0, "too_close_to_tell": 1}}, "HSE06-D3(BJ) against r²SCAN+rVV10": {"on_each_member's_sign": {"agree": 3, "disagree": 0}, "on_each_pair's_order": {"agree": 2, "disagree": 0, "too_close_to_tell": 1}, "mean_difference": -0.313, "mean_absolute_difference_as_percent_of_the_mean_size": 72.3, "mean_absolute_difference_in_changes_between_members_as_percent_of_their_mean_size": 39.0}, "rev-vdW-DF2 against r²SCAN+rVV10": {"on_each_member's_sign": {"agree": 3, "disagree": 0}, "on_each_pair's_order": {"agree": 2, "disagree": 0, "too_close_to_tell": 1}, "mean_difference": 0.107, "mean_absolute_difference_as_percent_of_the_mean_size": 24.6, "mean_absolute_difference_in_changes_between_members_as_percent_of_their_mean_size": 34.1}, "ωB97M-V against r²SCAN+rVV10": {"on_each_member's_sign": {"agree": 3, "disagree": 0}, "on_each_pair's_order": {"agree": 2, "disagree": 0, "too_close_to_tell": 1}, "mean_difference": -0.153, "mean_absolute_difference_as_percent_of_the_mean_size": 35.4, "mean_absolute_difference_in_changes_between_members_as_percent_of_their_mean_size": 41.5}, "RPBE against r²SCAN+rVV10": {"on_each_member's_sign": {"agree": 0, "disagree": 3}, "on_each_pair's_order": {"agree": 2, "disagree": 0, "too_close_to_tell": 1}, "mean_difference": 0.953, "mean_absolute_difference_as_percent_of_the_mean_size": 220.0, "mean_absolute_difference_in_changes_between_members_as_percent_of_their_mean_size": 70.7}}}]}